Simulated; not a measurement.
{"formula": "Sc2ZnB2", "space_group": "Cmmm", "property": "orbital make-up of the electronic states", "method": {"name": "r²SCAN, with Löwdin's projections of the states", "program": "our DFT code", "known_error": "In our tests on 61 crystals, our DFT code and VASP agreed within 0.05 eV on a centre and 1 point on a share nine times in ten, but another choice of orbitals often changes a share by 10 to 60% of itself, and typically moves a centre by 0.1 eV, or by 0.3 for an early metal's d and 0.7 for a metal's p."}, "notes": ["Our DFT code projects the states on free atoms' orbitals, made orthogonal by Löwdin's method, and our own script averages over energy, so counts and shares are approximate.", "A shell's centre is the mean energy of the middle 80% of its filled states, over all its element's atoms, and its marks are the means around their 10% and 90% points. Its count includes its share of the bonds, so a formally empty shell has one too.", "In our tests against measurement (in arXiv:1505.05245 and arXiv:2007.11150), r²SCAN put the d states of Zn and Cd 1.6 to 3.2 eV too high.", "Energies are from the Fermi level, and states are counted down to −17 eV. A shell may have gaps between its marks, so its centre is a mean and needn't be a level. Weight in a distant band can pull a mark far out, and the centre too.", "Densities of states are of both spins, and are converged to about 5%, except beside narrow peaks and in dips. Those at the Fermi level are averaged over about 0.1 eV, so beside a steep edge they take in its tail.", "The rest of the states lies in shells that aren't named, such as most elements' outer s, or in no orbital, as between the atoms. Most metals' empty p shells aren't projected on, so their neighbours' counts and shares take in part of that weight.", "The d shell of Sc is wide enough to take in part of the neighbours' states, so its weight in the filled states and at the Fermi level can be too high."], "values": {"filled_shells": {"Sc 3d": {"electrons_per_atom": 1.9, "centre_eV": -1.94, "lower_mark_eV": -6.3, "upper_mark_eV": -0.3}, "Zn 3d": {"electrons_per_atom": 9.9, "centre_eV": -7.15, "lower_mark_eV": -7.3, "upper_mark_eV": -7.0}, "B 2p": {"electrons_per_atom": 2.7, "centre_eV": -3.38, "lower_mark_eV": -7.5, "upper_mark_eV": -0.8}}, "states_at_the_fermi_level_per_eV_per_atom": 0.47, "mean_states_per_eV_per_atom_in_ranges_from_the_fermi_level": {"−1.5 to 0 eV": 0.5, "−0.3 to 0 eV": 0.48, "0 to 0.3 eV": 0.46, "0 to 1.5 eV": 0.34}, "shares_at_the_fermi_level_percent": {"Sc 3d": 67, "B 2p": 18, "Zn 3d": 1, "the rest": 14}, "states_at_the_fermi_level_per_eV_per_atom_of_its_element": {"Sc 3d": 0.79, "Zn 3d": 0.019, "B 2p": 0.21}}, "structure": {"cell": {"a": 3.147, "b": 12.035, "c": 3.542}, "sites": [["Sc", "4i", 0, 0.1377, 0], ["Zn", "2c", 0.5, 0, 0.5], ["B", "4j", 0, 0.2812, 0.5]], "relaxed_in": "r²SCAN", "starting_structure": "a calculated one from the Open Quantum Materials Database"}, "ground_state": {"method": "r²SCAN", "program": "our DFT code", "energy_above_hull_meV_per_atom": 90, "magnetic_order": "none"}, "notes_on_the_results": {"notes": ["Within 1.5 eV of the Fermi level the density of states, per eV and atom and averaged over about 0.1 eV, is highest (0.60) at −0.50 eV. It stays above half of that from −1.43 to +0.88 eV. Within 1.5 eV of the Fermi level it is lowest (0.21) at +1.20 eV."]}, "run_times": {"this_property": ["Our DFT code, r²SCAN single point with density of states (5 atoms, 1,440 k-points, 9,196-point k-mesh for the density of states): 17 s on 16 vCPUs (Intel Xeon)."]}}